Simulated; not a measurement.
{"formula": "NbO2", "space_group": "I4_1/a", "property": "a dopant's or impurity's charge states, levels and formation energy", "of": {"defect": "interstitial H"}, "series": ["Guests between the atoms in NbO2 (I4_1/a)", "H between the atoms in different crystals"], "results": {"r²SCAN": {"method": {"name": "r²SCAN supercell at one k-point, searched from several starting structures in PBEsol, corrected for its size, and set against HSE06's band edges, with the energies of the states that are stable or nearly so from a larger supercell of 192 atoms at four k-points", "program": "VASP 6.6.1 for the supercells and the alignment of the band edges, and our DFT code for the host's permittivities, gap in HSE06 and competing phases, with our own scripts for the search, the relaxations and the size correction", "known_error": "As it's run here, this method wasn't tested against measurement for this sort of defect. Formation energies were checked only for 8 interstitial 3d metals in Si, and were 0.43 eV (16%) from measured ones on average, and mostly too low.", "formation_energies": "They are VASP's, all raised by 0.03 eV, which is our DFT code's difference from it on single points at a charge of +1, each with its own elements. That is because VASP's PAW files here are lighter."}, "values": {"host_band_gap_in_HSE06_eV": 1.5, "stable_charges": null, "transition_levels": [{"charges": "+1/-1", "above_valence_band_eV": null, "below_conduction_band_eV": null}], "formation_energy_with_fermi_level_at_valence_band_top_eV": {"+1": 0.48, "-1": null}, "formation_energy_with_fermi_level_in_mid_gap_eV": 1.23, "growth_for_these_energies": {"favours_the_defect": "most", "chemical_potentials_from_elements_at_0_K_eV": {"H": -0.71}, "in_equilibrium_with": ["H₂ gas at 1000 K and 1 bar"]}}, "bader_charges": {"method": "Bader's partition of r²SCAN's density in our DFT code, on VASP's structures and spins, in units of e. They are usually much smaller than formal charges.", "by_the_cell's_charge": {"+1": {"guest": 0.6, "nearest_neighbours": [{"element": "O", "count": 1, "mean_charge": -1.27, "in_the_perfect_crystal": -1.23}]}, "−1": {"guest": -0.4, "nearest_neighbours": [{"element": "Nb", "count": 2, "mean_charge": 2.52, "in_the_perfect_crystal": 2.47}, {"element": "O", "count": 2, "mean_charge": -1.21, "in_the_perfect_crystal": -1.24}]}}}, "second_code": {"method": "Our DFT code repeated the stable states in r²SCAN as single points on VASP's structures and spins, with its own PAW files and its own energies of the elements. It then searched each for a lower electronic state, with the spin free and the atoms held. The structures, the band edges, any change in a larger supercell and any hydrogen-like estimate are taken from the first calculation, so those aren't checked.", "formation_energy_from_the_elements_in_mid_gap": {"VASP_eV": 0.49, "dft_eV": 0.52, "difference_as_percent": 5.5}, "search_by_charge": {"+1": "It found no state more than 0.05 eV lower.", "−1": "It found no state more than 0.05 eV lower."}}}, "HSE06": {"method": {"name": "HSE06 supercell at one k-point, with the atoms relaxed from where r²SCAN left them after a search in PBEsol, and corrected for its size, with r²SCAN's changes of energy in a larger supercell of 192 atoms at four k-points", "program": "Our DFT code, after the semilocal runs in VASP 6.6.1, with our own scripts for the search, the relaxations and the size correction", "known_error": "As it's run here, this method wasn't tested against measurement for this sort of defect."}, "values": {"host_band_gap_eV": 1.5, "stable_charges": [1, 0], "further_charges_may_be_stable": true, "transition_levels": [{"charges": "+1/0", "above_valence_band_eV": null, "below_conduction_band_eV": null}]}}, "DD-RSH-CAM": {"method": {"name": "DD-RSH-CAM supercell at one k-point, with the atoms relaxed from where r²SCAN left them after a search in PBEsol, and corrected for its size, with r²SCAN's changes of energy in a larger supercell of 192 atoms at four k-points", "program": "Our DFT code, after the semilocal runs in VASP 6.6.1, with our own scripts for the search, the relaxations and the size correction", "known_error": "As it's run here, this method wasn't tested against measurement for this sort of defect."}, "values": {"host_band_gap_eV": 1.53, "stable_charges": [1, 0], "further_charges_may_be_stable": true, "transition_levels": [{"charges": "+1/0", "above_valence_band_eV": null, "below_conduction_band_eV": null}]}}}, "agreement": "The functionals HSE06 and DD-RSH-CAM agree that this defect can turn positive (a donor level), and that it is stable at a charge of +1 and 0. A level counts here however deep it is, and needn't dope the crystal. Further charges may be stable in each. The defect has no settled list of charges in r²SCAN. No level has a value in two of them. Levels that aren't settled in r²SCAN, HSE06 and DD-RSH-CAM are left out of this comparison, and may differ more. These results aren't independent: the hybrids start from r²SCAN's structures and spins, or from each other's, and try no other charge, and r²SCAN takes HSE06's band edges.", "formation_energy_from_the_elements_in_mid_gap": {"about": "The guest comes from its element at 0 K, and any atom that it replaces returns to its own, so no compound limits their chemical potentials. The Fermi level is in the middle of HSE06's gap, and each method has its own lowest charge there. The elements have r²SCAN's structures and magnetic orders in each method, but for weak moments and moves worth under 0.05 eV, and any change that r²SCAN found in a larger supercell is added in each. Unless it's noted otherwise, the r²SCAN and rev-vdW-DF2 values are VASP's, shifted by our DFT code's difference from it on single points in r²SCAN. The HSE06 value comes from the same code and supercells as its levels, with no dispersion forces. The rev-vdW-DF2 value comes from single points in VASP on r²SCAN's structures and spins, at each charge within 0.5 eV of the lowest in r²SCAN. HSE06's and rev-vdW-DF2's formation energies haven't been checked against measurements.", "r²SCAN": {"program": "VASP, shifted towards our DFT code", "charge": 1, "energy_eV": 0.52}, "HSE06": {"no_value": "It isn't settled in this method."}, "rev-vdW-DF2": {"program": "VASP, shifted towards our DFT code", "charge": 1, "energy_eV": 0.52}, "agreement": {"on_the_sign": "they agree", "spread_eV": 0.0, "spread_as_percent_of_the_mean_size": 0}}, "explaining_quantities": {"about": "These are for the first supercell, and the charges that came out stable, except those whose energy is only an estimate. Each functional relaxes from the last one's structure, and stops once it's predicted to gain under 8 meV more (16 in r²SCAN, after its first step), so distances may be a few hundredths of an Å off its own minimum, or still the last one's. One k-point can split bonds that should be equal, by as much as 6% for a soft centre in a narrow gap, and so a splitting of that size doesn't show a real distortion. A guest's move off its site may be false too. Orbitals are Kohn–Sham ones at the supercell's one k-point, which misses the band edges, and count from that functional's own valence-band top with no correction for the cell's charge, so they aren't transition levels. The nearest atoms needn't all be bonded.", "host_band_edges_on_r²SCAN's_structure_with_the_mean_potentials_aligned": {"r²SCAN": {"valence_band_top_eV": 0.0, "conduction_band_bottom_eV": 0.7}, "HSE06": {"valence_band_top_eV": -0.5, "conduction_band_bottom_eV": 1.0}}, "host_static_permittivity_in_r²SCAN_principal_values": [21.6, 35.6, 35.6], "r²SCAN": {"moments_and_shares": "within VASP's atomic spheres", "by_charge": {"+1": {"is_settled": false, "nearest_atoms_Å": {"O": [0.98, 2.14, 2.18, 2.29]}, "largest_move_of_a_host_atom_Å": 0.36, "the_cell's_moment_μB": 0, "highest_filled_orbital": {"eV": 0.1, "percent_on_the_guest": 0}, "lowest_empty_orbital": {"eV": 0.77, "percent_on_the_guest": 0}}, "-1": {"is_settled": false, "nearest_atoms_Å": {"Nb": [1.85, 1.92], "O": [2.03, 2.07, 2.29]}, "largest_move_of_a_host_atom_Å": 0.53, "the_cell's_moment_μB": 0, "highest_filled_orbital": {"eV": 0.18, "percent_on_the_guest": 0}, "lowest_empty_orbital": {"eV": 0.73, "percent_on_the_guest": 0}}}}, "HSE06": {"moments_and_shares": "Hirshfeld's and Voronoi's, in our DFT code", "by_charge": {"+1": {"is_settled": false, "nearest_atoms_Å": {"O": [0.97, 2.15, 2.23, 2.31]}, "largest_move_of_a_host_atom_Å": 0.37, "the_cell's_moment_μB": 0, "highest_filled_orbital": {"eV": 0.17, "percent_on_the_guest": 0}, "lowest_empty_orbital": {"eV": 1.61, "percent_on_the_guest": 0}}}}, "DD-RSH-CAM": {"moments_and_shares": "Hirshfeld's and Voronoi's, in our DFT code", "by_charge": {"+1": {"is_settled": false, "nearest_atoms_Å": {"O": [0.96, 2.15, 2.25, 2.31]}, "largest_move_of_a_host_atom_Å": 0.37, "the_cell's_moment_μB": 0, "highest_filled_orbital": {"eV": 0.15, "percent_on_the_guest": 0}, "lowest_empty_orbital": {"eV": 1.63, "percent_on_the_guest": 0}}}}}, "structure": {"host": {"relaxed_in": "r²SCAN", "relaxed_by": "our DFT code", "origin_choice": 2, "cell": {"a": 13.726, "c": 5.99}, "sites": [["Nb", "16f", 0.114, 0.1244, 0.4736], ["Nb", "16f", 0.1251, 0.3845, 0.2206], ["O", "16f", 0.0127, 0.3742, 0.9898], ["O", "16f", 0.0259, 0.3757, 0.5032], ["O", "16f", 0.1251, 0.0129, 0.2573], ["O", "16f", 0.125, 0.0239, 0.7486]], "starting_structure": "a measured one from the Crystallography Open Database"}, "defect_in_r²SCAN": {"supercell_vectors_Å": [[-6.863, -6.863, -2.995], [-6.863, 6.863, -2.995], [0.0, 0.0, -11.981]], "the_16_nearest_atoms_from_the_guest_by_charge_Å": {"+1, not settled": [["O", 0.03, 0.98, 0.08], ["O", 1.49, -0.68, -1.39], ["O", -0.39, -2.14, 0.05], ["O", 1.5, -0.84, 1.51], ["O", -2.01, -0.17, -1.43], ["Nb", -2.15, 1.23, 0.24], ["O", -1.96, -0.38, 1.55], ["Nb", 1.54, 1.09, 1.76], ["Nb", 1.49, 1.36, -1.66], ["Nb", 1.69, -2.23, -0.1], ["O", 2.81, 1.2, 0.01], ["O", -0.09, 1.18, -2.9], ["Nb", -1.96, -2.09, -1.29], ["O", -0.04, 1.18, 3.05], ["Nb", -1.9, -2.38, 1.39], ["O", -1.94, 2.56, -1.45]], "-1, not settled": [["Nb", -0.92, -1.56, -0.39], ["Nb", -0.96, 1.35, 0.96], ["O", 0.29, 1.88, -0.71], ["O", -1.56, -0.55, 1.24], ["O", 1.0, -1.99, -0.51], ["O", -1.1, -0.54, -2.05], ["O", 2.34, -0.04, 0.91], ["Nb", 2.2, 1.55, -0.35], ["O", -2.43, 1.43, -0.58], ["O", 0.43, 1.4, 2.56], ["Nb", -1.1, 1.67, -2.23], ["O", 2.28, 0.16, -1.98], ["O", 0.74, -1.87, 2.44], ["Nb", 2.32, -2.04, 1.15], ["O", -1.09, -3.19, 0.98], ["O", -3.0, -1.87, -0.51]]}}}, "notes": {"on all the methods": ["The perfect crystal gains by a distortion that a defect or a carrier set off in another calculation, so it is probably unstable at 0 K. These numbers count from the undistorted form, and a state whose cell has taken up that distortion comes out too low.", "Charges from +1 to −1 were calculated, in a supercell of 96 atoms whose images lie 10.2 Å apart. There, at one mean-value k-point, away from Γ, VASP relaxed 71 defect structures with PBEsol, and then, with r²SCAN, the best at each charge that the defect held. A relaxation stops, often at its first step in the second functional, once it is predicted to gain under 4 meV more in the first or 8 meV in the second (16 after its first step), and that gain is counted. One that runs out of steps may have up to 50 meV left. The size correction (after Kumagai and Oba) uses a static permittivity of 22 to 36 by axis. Of the structures in PBEsol, 24 began from random places, at charges of +1 and −1, and seven of these came to no usable end. Where PBEsol left other forms near the best there, the lowest few were relaxed in r²SCAN too. Last, four in PBEsol began from the best structure of a nearby charge. That stage, with its finds carried to nearby charges, lowered the first supercell's own state by 0.13 eV at +1. Since the first supercell's size can decide between close structures, three more of them, at a charge of −1, were relaxed in r²SCAN in a larger one too. For the charge −1 such a structure lies 0.32 eV (21% of HSE06's gap) below the earlier choice there, and 0.12 eV below it in the first supercell. It takes that one's place in both cells. A structure that was replaced didn't go on to the hybrids, in which it could be the lower.", "At a charge of −1 the search's last stage found a form 0.3 eV lower in PBEsol. It isn't counted, since it moved atoms too far out for this cell, may have distorted the crystal as a whole, or didn't settle in r²SCAN, so such a state isn't ruled out, and the energy and levels at that charge may be off by as much.", "Only its likeliest places and some random ones were calculated, so a lower one may have been missed.", "Only the nearest neighbours are listed, so longer bonds may be left out.", "Every value leaves out spin–orbit coupling, which in r²SCAN hardly changes the host's gap.", "The host was relaxed with its symmetry kept. On a coarser k-mesh that both codes took, VASP's gap with the supercell's PAW files differs from our DFT code's in HSE06 by −0.031 eV (−2.1%).", "DD-RSH-CAM's share of exact exchange comes from the electronic permittivity in r²SCAN, and wasn't made self-consistent. Fitted to the screening in the random-phase approximation on r²SCAN's bands, its inverse range is 1.37 Å⁻¹.", "The search can still miss a lower structure. In 91 settled defects of a random sample, twelve further random starting structures at each charge that they held lowered the least energy at some Fermi level by over 0.1 eV in 11, in r²SCAN's first supercell. The median of those falls was 0.4 eV (17% of the gap), and the largest 1.9 eV. Counting unstable charges too, 27 of 424 states fell by over 0.1 eV. This record's values include no such further random structures.", "At a charge of +1, the stage with random starts replaced the search's earlier state, for a gain of under 0.5 eV. That earlier state didn't go on to any larger supercell or hybrid, where it could be the lower. ", "To scale any error here, 0.1 eV is 6.7% of this crystal's gap in HSE06. The tests and other runs of ours that the methods' notes cite mostly used earlier builds of the programs."], "on r²SCAN": ["Aligned by the mean electrostatic potential, HSE06's valence-band top lies 0.50 eV below r²SCAN's, and its conduction-band bottom 0.31 eV above r²SCAN's, whose gap is 0.70 eV with the supercell's settings. Unless it is said below, a deep level stays put while those edges move, so its depth changes by that edge's shift.", "With r²SCAN, VASP also relaxed the states that are stable or nearly so in a larger supercell, of 192 atoms whose images lie 13.2 Å apart, and corrected them likewise. That changed their energies by +0.06 eV at +1, +0.13 eV at 0 and −0.13 eV at −1. In that cell they and the perfect crystal were last relaxed with four k-points in place of one, which by itself changed their energies by up to 0.03 eV. The results include those changes, while the structures are the first cell's. Any other charge takes the change of the nearest one that was repeated, or of that one's earlier structure where the larger cell chose another. Counting from the valence-band top, and with the structures that the larger cell chose, the first cell alone gave (+1/0) not settled; (0/−1) not settled.", "At a charge of +1, it has 1 O at 0.98 Å. At a charge of −1, it has 2 Nb at 1.85 to 1.92 Å and 2 O at 2.03 to 2.07 Å.", "These further numbers aren't settled. By r²SCAN's own states, at +1, 0 and −1, (+1/0) lies 0.62 eV inside the conduction band.", "At a charge of −1 a lower form was found that couldn't be counted, so its energy and levels aren't settled. A charge of 0 may be stable too, since there is only a bound on its energy.", "These numbers aren't settled, and are only for information. The charges that came out stable are +1 and −1. With the Fermi level at the valence-band top, the formation energy came out at 3.21 eV at a charge of −1. Counted from the valence-band top, the runs put the level (+1/−1) at 1.36 eV.", "H₂ is taken as no richer than at 1000 K and 1 bar, and all else is at 0 K. ", "The chemical potentials rest on energies at 0 K in r²SCAN, by our DFT code, of the elements, the host and any competing phases, each relaxed within its symmetry and searched for lower magnetic states in small cells. Those phases were picked from lists of known and predicted crystals by earlier calculations and learned potentials' estimates, so one may have been missed. Unmeasured cells that seem to be only the host with a little of the guest weren't counted."], "on HSE06": ["Our DFT code then relaxed the perfect cell and three of the defect's structures in HSE06, on the same lattice. The perfect cell's atoms moved by up to 0.03 Å, which gained 0.30 eV, and the defect's structures were given the same moves beforehand. The valence-band top and the gap of 1.50 eV are HSE06's by our DFT code for the crystal's own cell, whose atoms were relaxed likewise, but on a k-mesh and with its symmetry kept. That hardly changed the gap.", "The study in r²SCAN has these doubts. At a charge of −1 a lower form was found that couldn't be counted, so its energy and levels aren't settled. A charge of 0 may be stable too, since there is only a bound on its energy. The hybrid started only from its structures, so a level beside a charge of −1 isn't settled here either.", "At each structure's end our DFT code searched for a lower electronic state, with the net spin free. The atoms were held in that search, so it can miss a state that is lower only once they have moved. For the states that count it found none more than 0.03 eV lower.", "With r²SCAN, VASP also relaxed the states that are stable or nearly so in a larger supercell, of 192 atoms whose images lie 13.2 Å apart, and corrected them likewise. That changed their energies by +0.06 eV at +1, +0.13 eV at 0 and −0.13 eV at −1. In that cell they and the perfect crystal were last relaxed with four k-points in place of one, which by itself changed their energies by up to 0.03 eV. HSE06 wasn't run in that cell, and its energies at those charges are given the same changes. Any other charge takes the change of the nearest one that was repeated, or of that one's earlier structure where the larger cell chose another.", "As the Fermi level rises through the gap, the defect's charge goes from +1 to 0. (+1/0) isn't settled: at a charge of 0, no state was found that holds its electron, but with a calculated band mass of 8.6 free-electron masses that would be bound too tightly for a hydrogen-like model. It isn't known whether the defect can turn negative.", "Counting from the valence-band top, the study from r²SCAN's energies, in the same gap, has (+1/−1) unsettled at 1.36 eV. Not all of that study's levels are settled.", "At a charge of +1, it has 1 O at 0.97 Å.", "At a charge of −1 it can rearrange, but the best such structure that was found misses being stable by 0.18 eV where it comes nearest: it has 2 Nb at 1.81 to 1.93 Å and 2 O at 1.96 to 2.01 Å.", "The defect's own relaxation in HSE06 gained 0.19 eV at +1, 0.65 eV at 0 and 0.27 eV at −1.", "From H₂ gas at 1000 K and 1 bar, whatever else that would form, H⁺ costs 0.52 eV with the Fermi level at the valence-band top.", "These further numbers aren't settled. By HSE06's own states, at +1, 0 and −1, (+1/0) lies 1.09 eV inside the conduction band."], "on DD-RSH-CAM": ["Our DFT code then relaxed the perfect cell and three of the defect's structures in DD-RSH-CAM, on the same lattice. The perfect cell's atoms moved by up to 0.04 Å, which gained 0.40 eV, and the defect's structures were given the same moves beforehand. The valence-band top and the gap of 1.53 eV are DD-RSH-CAM's by our DFT code for the crystal's own cell, whose atoms were relaxed likewise, but on a k-mesh and with its symmetry kept. That narrowed the gap by 0.02 eV. DD-RSH-CAM's share of exact exchange falls from 100% at short range to 10% at long range, which is the inverse of the crystal's electronic permittivity, and is half way between at 0.3 Å. Where a band edge is made of d levels whose shell isn't full, DD-RSH-CAM's gap can be far too wide: by 1 to 3 eV in the monoxides from MnO to NiO (Liu et al., 2020, J. Phys.: Condens. Matter 32, 015502). In our tests it is 0.7 eV too wide in TiO₂, whose shell is empty, and in LiCoO₂, whose cobalt has no moment, it is 6.5 eV where HSE06 gives 4.2.", "The study in r²SCAN has these doubts. At a charge of −1 a lower form was found that couldn't be counted, so its energy and levels aren't settled. A charge of 0 may be stable too, since there is only a bound on its energy. The hybrid started only from its structures, so a level beside a charge of −1 isn't settled here either.", "At each structure's end our DFT code searched for a lower electronic state, with the net spin free. The atoms were held in that search, so it can miss a state that is lower only once they have moved. For the states that count it found none more than 0.03 eV lower.", "With r²SCAN, VASP also relaxed the states that are stable or nearly so in a larger supercell, of 192 atoms whose images lie 13.2 Å apart, and corrected them likewise. That changed their energies by +0.06 eV at +1, +0.13 eV at 0 and −0.13 eV at −1. In that cell they and the perfect crystal were last relaxed with four k-points in place of one, which by itself changed their energies by up to 0.03 eV. DD-RSH-CAM wasn't run in that cell, and its energies at those charges are given the same changes. Any other charge takes the change of the nearest one that was repeated, or of that one's earlier structure where the larger cell chose another.", "As the Fermi level rises through the gap, the defect's charge goes from +1 to 0. (+1/0) isn't settled: at a charge of 0, no state was found that holds its electron, but with a calculated band mass of 8.6 free-electron masses that would be bound too tightly for a hydrogen-like model. It isn't known whether the defect can turn negative.", "Counting from the valence-band top, the study from r²SCAN's energies, in HSE06's gap of 1.5 eV, has (+1/−1) unsettled at 1.36 eV. Not all of that study's levels are settled.", "At a charge of +1, it has 1 O at 0.96 Å.", "At a charge of −1 it can rearrange, but the best such structure that was found misses being stable by 0.38 eV where it comes nearest: it has 2 Nb at 1.81 to 1.94 Å and 2 O at 1.95 to 2.00 Å.", "The defect's own relaxation in DD-RSH-CAM gained 0.24 eV at +1, 0.75 eV at 0 and 0.33 eV at −1.", "From H₂ gas at 1000 K and 1 bar, whatever else that would form, H⁺ costs 0.30 eV with the Fermi level at the valence-band top.", "These further numbers aren't settled. By DD-RSH-CAM's own states, at +1, 0 and −1, (+1/0) lies 1.29 eV inside the conduction band."]}, "run_times": ["HSE06 single point, with a search for lower states, in our DFT code (96 atoms): 1,229 s on 8 vCPUs (AMD EPYC).", "HSE06 relaxation, with a search for lower states, in our DFT code, 5 runs (96 to 97 atoms): 731 to 16,117 s each on 8 vCPUs (AMD EPYC, Intel Xeon).", "HSE06 band edges of the host in our DFT code (48 atoms): 78 s on 16 vCPUs (AMD EPYC).", "HSE06 relaxation of the host's own cell in our DFT code (48 atoms): 531 s on 8 vCPUs (AMD EPYC).", "HSE06 band edges of the host in our DFT code (48 atoms): 174 s on 8 vCPUs (AMD EPYC).", "DD-RSH-CAM single point, with a search for lower states, in our DFT code (96 atoms): 3,382 s on 8 vCPUs (Intel Xeon).", "DD-RSH-CAM relaxation, with a search for lower states, in our DFT code, 5 runs (96 to 97 atoms): 2,365 to 6,715 s each on 8 vCPUs (AMD EPYC, Intel Xeon).", "DD-RSH-CAM band edges of the host in our DFT code (48 atoms): 197 s on 16 vCPUs (AMD EPYC).", "DD-RSH-CAM relaxation of the host's own cell in our DFT code (48 atoms): 778 s on 8 vCPUs (AMD EPYC).", "DD-RSH-CAM band edges of the host in our DFT code (48 atoms): 281 s on 8 vCPUs (AMD EPYC).", "HSE06 single point of a reference in our DFT code (2 atoms): 5 s on 8 vCPUs (AMD EPYC).", "DD-RSH-CAM single point of a reference in our DFT code (2 atoms): 15 s on 8 vCPUs (Intel Xeon).", "r²SCAN single point, with a search for lower states, in our DFT code, 3 runs (96 to 97 atoms): 291 to 482 s each on 8 vCPUs (Intel Xeon).", "r²SCAN single point of a reference in our DFT code (2 atoms): 4 s on 8 vCPUs (AMD EPYC)."]}